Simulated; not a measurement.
{"formula": "Ba2LaWO6", "space_group": "C2/m", "property": "magnetic ordering temperature, exchange couplings and magnons", "method": {"name": "r²SCAN+U (U = 3 eV on W) fit to collinear orders' energies, with a classical Monte Carlo", "program": "The DFT code and UppASD 6.0.2", "known_error": "On oxides and fluorides with a U it was mostly too low, and came within a quarter of the measured ordering temperature for 7 of 9 in our first test but only 1 of 11 in a second, where it gave 0.1 to 2 times the measured one, and it was far too high for a ferromagnetic iodide."}, "notes": ["The couplings are from the energies of collinear orders, with the relaxed crystal held. 18 runs were made, in cells of up to 40 atoms. The k-meshes have 16 to 36 points.", "The Curie–Weiss temperature is much rougher than an ordering temperature, and can have the wrong sign where couplings compete.", "A coupling's neighbours are the number of such pairs that an atom of its first site has, on average.", "With the same couplings, quantum spins S would have mean-field and Curie–Weiss temperatures (S + 1)/S times as large as these classical ones.", "With a U the couplings and magnons may still be too strong. Classical spins order too low, which can hide that in the temperature.", "The values leave out spin–orbit coupling.", "The remaining notes are on the crystal's structure and ground state.", "The gap in r²SCAN+U may be too narrow, but a U on Mo or W can also open a gap in a crystal that is really a metal.", "The magnetic orders were compared without spin–orbit coupling, which is strong on W, and can change which is lowest.", "r²SCAN+U can choose the wrong magnetic order, or give one to a crystal that really has none.", "A U can give moments to a compound with one d electron that really has none, as it does the metal SrVO₃, and VO₂, whose ions really pair."], "caution": "Some of these results are doubtful; see the notes after them.", "structure": {"cell": {"a": 10.447, "b": 6.116, "c": 6.171, "beta": 125.48}, "sites": [["Ba", "4i", 0.2473, 0, 0.7378], ["La", "2a", 0, 0, 0], ["W", "2d", 0, 0.5, 0.5], ["O", "4i", 0.2801, 0, 0.2124], ["O", "8j", 0.038, 0.2669, 0.3101]], "relaxed_in": "r²SCAN+U (U = 3 eV on W)", "starting_structure": "a calculated one from the Alexandria database"}, "values": {"neel_temperature_K": 26, "mean_field_temperature_K": 63, "curie_weiss_temperature_K": -64, "model_keeps_the_order": true, "magnon_bandwidth_meV": 33, "fastest_magnon_speed_km_per_s": 23, "mean_spins_with_what_they_induce_μB": {"W": 1.0}, "chief_couplings": [{"pair": "W–W", "distance_Å": 6.05, "neighbours": 4, "spins": "half opposed", "J_meV": 0.06}, {"pair": "W–W", "distance_Å": 6.11, "neighbours": 2, "spins": "opposed", "J_meV": -4.97}, {"pair": "W–W", "distance_Å": 6.11, "neighbours": 4, "spins": "half opposed", "J_meV": 0.06}, {"pair": "W–W", "distance_Å": 6.17, "neighbours": 2, "spins": "opposed", "J_meV": -3.34}, {"pair": "W–W", "distance_Å": 8.69, "neighbours": 4, "spins": "parallel", "J_meV": -0.11}]}, "ground_state": {"method": "r²SCAN+U", "program": "dft", "energy_above_hull_meV_per_atom": 29, "magnetic_order": "antiferromagnetic"}, "notes_on_the_results": {"notes": ["They are fitted to E = −Σ J e·e over pairs of unit vectors, so a positive J favours parallel spins. There are 6 couplings, out to 8.7 Å, which take in those of longer bonds. Of the couplings, 1 is too small to tell from none, and taken as none. The fit misses the energies by 0.02 meV per spin, where those energies span 17 meV per spin.", "All of one atom's couplings add up to: W +16.2 meV. In such a sum each counts as positive where it favours this order. In the model, parallel spins lie 16 meV per spin above this order, with the structure held.", "In the model this order is stable against every small turn, so no spiral, canting or other order lies lower.", "In one direction its order has next to no stiffness, since its layers or chains are hardly coupled or since couplings cancel, and a lone layer or chain of such spins never quite orders. So the Monte Carlo's figure is only an estimate: the temperature at which the order spreads across the finite sample that was simulated, or across one of its layers. Whether and where the real crystal orders would depend on its anisotropy and on quantum fluctuations, which are left out.", "The magnons are from linear spin-wave theory without anisotropy. The long waves' speed in the slowest direction couldn't be settled.", "The remaining notes are on the crystal's structure and ground state.", "The lowest calculated mixture of competing phases rests on the fitted energy of W, with which that metal's compounds are usually off by 0.1 eV for each of its atoms, and seldom by over 0.3. Alloys and other metal-rich compounds of W are left out in r²SCAN+U, and one of them might lower the mixture."]}, "run_times": {"this_property": ["r²SCAN+U single point, 12 runs (spin-polarised): from 10 s (20 atoms, 36 k-points) to 32 s (40 atoms, 18 k-points) on 16 vCPUs (AMD EPYC), summing to 3.6 min.", "r²SCAN+U single point, 6 runs (20 atoms, spin-polarised): from 22 s (30 k-points) to 35 s (36 k-points) on 4 vCPUs (AMD EPYC), summing to 2.8 min.", "UppASD, classical Heisenberg Monte Carlo temperature scan with the model's ground state and spin waves (2 spins and 16 couplings per cell, supercells of some thousands of spins): 40 s on 16 vCPUs (Intel Xeon).", "Together these used 80 vCPU-minutes."]}}